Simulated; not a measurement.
{"material": "amorphous SiO₂/largely crystalline HfO₂ with an oxide layer of 75% Ba and 25% Tb", "family": "dipole layers between amorphous silica and largely crystalline hafnia", "design": {"dopant": "Tb", "codopant": "Ba", "share": 75}, "added_cations_1e14_per_cm2": {"Ba": 5.44, "Tb": 1.81}, "method": "Learned potentials made this structure. NEP89 quenched the two films, and PET-MAD relaxed them, and then, with every mass set to 25 u, melted the middle of the stack at 5000 K, held it at 3200 K for 4.5 ps, cooled it to 1400 K in 9 ps and then to 100 K, and relaxed it. r²SCAN in our DFT code at 500 eV (PAW, Γ point, dipole correction) then relaxed it for up to 12 steps, towards 0.12 eV/Å. Atoms tagged 0 stayed where the potentials put them, and those tagged 2 moved as one body. The undoped stacks' and crystalline oxides' values were calculated beforehand in our DFT code, with the same PAW files. A threshold shift is the vacuum step of a blank, which is the same stack with a layer of HfO₂, less this stack's. The learned potential is poor for open 4f shells, so it melted Y in place of Tb, and only the DFT relaxation tells the two apart. There Tb is trivalent, with its 4f electrons held in the core, so their levels are left out of the gap.", "check_against_measurements": "This method missed its check: for six elements, differences between mean shifts were 0.32 V off, where 0.25 was allowed and predicting no change gives 0.44. That supports a large change's direction, and not its size. The other quantities are unchecked. No measured shift was compared for Ba. No measured shift was compared for Tb.", "limits": "There is no silicon channel, gate metal or fixed charge, and the layer was put at the interface by hand. The potentials have no explicit long-range electrostatics. PET-MAD's energies favour large dipoles more than r²SCAN's do, so it probably exaggerates differences between layers. The slab's free faces can set its gap. The melt's height is fixed by an assumed volume for each oxide, which the added thickness mostly repeats.", "note": "This is one small glass. Its step scatters from glass to glass by 0.6 to 1.2 V, depending on the layer, so only the mean of many is a prediction. A state's shares are as our DFT code divides it among the atoms, and another division would give other shares.", "caution": "Some of these results are doubtful; see the notes after them.", "zero_of_the_shifts": "The blank only adds HfO₂ to HfO₂, which should shift nothing, yet its vacuum step lies 0.26 ± 0.05 V from that of the stack with no layer, for an unknown cause. So the zero of these shifts is unsure by about that much, and those from the blank were mostly more negative than the measured ones.", "threshold_shift_of_all_cells_V": {"mean": -1.059, "standard_error": 0.084, "cells": 127, "mean_from_the_stack_with_no_layer": -0.798}, "r2SCAN": {"vacuum_step_hafnia_less_silica_eV": -0.316, "slab_gap_eV": 3.829, "highest_filled_state_shares": {"O": 0.95, "Si": 0.0, "Hf": 0.04, "Ba": 0.0, "Tb": 0.0}, "lowest_empty_state_shares": {"O": 0.49, "Si": 0.02, "Hf": 0.11, "Ba": 0.18, "Tb": 0.21}, "threshold_shift_V": -1.307, "largest_force_left_eV_per_angstrom": 0.117, "dopants": {"Ba": {"effective_coordination_number": 4.93, "oxygen_bond_angstrom": 2.696, "share_of_its_oxygens_on_Si": 0.65, "share_of_its_oxygens_on_Hf": 0.39}, "Tb": {"effective_coordination_number": 5.28, "oxygen_bond_angstrom": 2.328, "share_of_its_oxygens_on_Si": 0.0, "share_of_its_oxygens_on_Hf": 1.0}}, "Si_O_Si_bridges": 44, "oxygens_on_one_Si": 8, "O_O_bonds": 0}, "structure_from_the_learned_potentials": {"cell_angstrom": [10.5, 10.5, 29.0], "elements": "O Si O Si O O O Si Si Si Si O O O O O O O Si O O O O O O O O Si Si O O O Si Si Si Si O O O O O Si O Si Si O O Si O O O Si Si Si O O Si O O O O O O O O O O Si Si O O Si O O O O Hf O Hf O Hf O O O O O O O Hf O O O O Hf O Hf Hf Hf Hf Hf O O O O O O O O Hf Hf O O O O O O O O Hf Hf O O Hf O Hf O O Hf O Hf O Hf O O Hf O Hf O Hf Hf O Hf O O O O O O Ba O Ba Tb O Ba Ba O O Ba Tb O Ba", "tags": "11100011011101111000110011011101001011001111000111100000000100000100000112211211111112122112122122112222121111211122211212222222211211212212112211111111111111111", "positions_angstrom": [[8.793, 5.346, 13.038], [6.34, 2.469, 12.773], [8.92, 3.613, 10.983], [8.991, 2.382, 6.106], [5.299, 9.043, 7.005], [9.316, 6.219, 5.02], [6.449, 3.858, 11.841], [1.226, 2.508, 13.951], [4.609, 7.704, 7.588], [0.857, 5.446, 9.883], [8.294, 0.245, 11.363], [1.758, 10.361, 10.058], [9.418, 9.768, 7.367], [2.21, 1.746, 12.823], [7.33, 5.335, 9.772], [1.95, 6.682, 9.951], [4.101, 5.286, 9.457], [3.86, 3.095, 7.893], [1.38, 1.75, 6.464], [6.755, 5.609, 5.012], [3.319, 4.066, 12.084], [4.417, 7.775, 9.194], [10.026, 8.776, 5.018], [5.055, 3.831, 5.753], [7.512, 1.435, 12.232], [0.413, 1.356, 14.804], [8.08, 2.36, 7.459], [3.603, 6.712, 10.155], [9.73, 4.38, 12.189], [0.479, 5.157, 11.455], [10.437, 7.407, 7.217], [9.957, 0.132, 11.583], [5.292, 5.45, 5.686], [2.692, 6.386, 6.037], [2.651, 0.913, 9.202], [8.342, 5.941, 8.645], [4.005, 7.067, 11.664], [9.896, 5.702, 9.212], [0.071, 2.704, 6.378], [8.96, 0.892, 5.401], [1.723, 4.214, 9.262], [3.385, 2.524, 11.88], [10.489, 3.353, 13.223], [0.538, 9.592, 10.825], [9.948, 10.167, 5.869], [8.339, 5.241, 7.205], [8.464, 3.611, 5.186], [7.513, 1.534, 8.729], [8.409, 0.77, 9.82], [1.144, 8.786, 12.076], [6.77, 2.737, 9.535], [4.161, 2.634, 6.371], [5.199, 0.071, 7.52], [8.218, 5.172, 5.586], [0.951, 0.298, 5.866], [2.693, 2.35, 5.699], [10.4, 7.28, 5.586], [2.547, 5.174, 7.13], [3.906, 0.121, 8.498], [10.263, 8.736, 9.654], [8.208, 7.57, 8.486], [5.4, 6.366, 7.053], [3.919, 6.022, 5.002], [6.625, 0.3, 8.227], [1.715, 1.569, 8.028], [3.226, 1.911, 10.363], [4.995, 1.237, 6.394], [9.597, 8.398, 8.217], [3.162, 4.442, 8.457], [3.12, 7.67, 6.931], [1.366, 6.71, 5.185], [7.377, 3.858, 10.514], [0.223, 2.978, 17.673], [1.887, 9.66, 23.993], [1.888, 6.162, 23.998], [5.722, 2.726, 20.25], [0.435, 4.366, 19.114], [1.885, 2.66, 23.994], [4.959, 0.873, 19.636], [4.644, 4.723, 17.898], [1.613, 0.974, 19.629], [9.625, 8.084, 18.849], [0.481, 2.631, 20.286], [0.228, 6.21, 20.306], [4.815, 1.823, 12.483], [4.292, 4.412, 21.984], [0.653, 5.813, 17.568], [9.542, 4.418, 21.983], [3.038, 7.911, 23.569], [3.017, 7.135, 19.642], [5.634, 9.608, 20.405], [9.545, 7.91, 21.984], [1.762, 0.681, 17.597], [3.034, 0.91, 23.566], [6.813, 0.913, 22.181], [6.487, 7.605, 16.621], [0.452, 9.66, 22.464], [5.703, 6.162, 22.468], [1.153, 7.96, 19.679], [4.917, 7.867, 19.762], [9.538, 0.917, 21.981], [1.567, 4.412, 22.179], [9.578, 9.664, 23.932], [9.576, 2.665, 23.934], [5.638, 6.065, 20.319], [9.58, 6.162, 23.94], [2.109, 3.49, 14.854], [8.38, 6.763, 16.552], [8.254, 9.646, 18.244], [4.286, 4.12, 19.77], [6.817, 4.413, 22.178], [7.131, 9.414, 16.618], [8.769, 4.372, 19.124], [0.535, 7.373, 14.995], [4.288, 0.912, 21.984], [7.139, 6.162, 23.997], [4.329, 9.663, 23.942], [1.68, 8.268, 17.679], [3.296, 9.753, 17.27], [8.284, 0.912, 23.566], [0.783, 9.736, 20.399], [4.329, 6.16, 23.937], [8.288, 7.911, 23.568], [1.572, 7.911, 22.178], [3.034, 4.41, 23.568], [7.136, 2.664, 23.995], [6.819, 7.91, 22.18], [5.699, 2.663, 22.468], [7.138, 9.661, 23.994], [10.452, 1.154, 16.782], [7.229, 0.753, 19.08], [5.7, 9.661, 22.469], [3.293, 2.208, 19.65], [7.015, 7.916, 18.852], [0.449, 2.662, 22.465], [4.558, 7.951, 17.634], [8.286, 4.412, 23.567], [1.563, 0.911, 22.177], [8.578, 2.248, 18.905], [0.451, 6.163, 22.468], [2.406, 4.654, 19.244], [10.318, 7.5, 16.772], [4.294, 7.918, 21.987], [4.326, 2.662, 23.936], [8.488, 2.021, 16.968], [9.826, 0.663, 18.795], [9.756, 9.654, 16.633], [5.843, 7.109, 14.874], [6.61, 6.866, 12.435], [3.407, 10.12, 15.375], [4.377, 2.359, 15.81], [2.929, 6.123, 17.67], [7.714, 9.347, 11.883], [8.538, 4.269, 15.471], [9.745, 9.305, 13.896], [3.224, 10.046, 19.467], [4.738, 0.644, 17.669], [3.448, 9.708, 12.898], [8.394, 6.491, 19.937], [6.494, 2.868, 14.304], [2.195, 5.898, 13.344]]}, "structure_after_r2SCAN": {"cell_angstrom": [10.5, 10.5, 29.0], "elements": "O Si O Si O O O Si Si Si Si O O O O O O O Si O O O O O O O O Si Si O O O Si Si Si Si O O O O O Si O Si Si O O Si O O O Si Si Si O O Si O O O O O O O O O O Si Si O O Si O O O O Hf O Hf O Hf O O O O O O O Hf O O O O Hf O Hf Hf Hf Hf Hf O O O O O O O O Hf Hf O O O O O O O O Hf Hf O O Hf O Hf O O Hf O Hf O Hf O O Hf O Hf O Hf Hf O Hf O O O O O O Ba O Ba Tb O Ba Ba O O Ba Tb O Ba", "tags": "11100011011101111000110011011101001011001111000111100000000100000100000112211211111112122112122122112222121111211122211212222222211211212212112211111111111111111", "positions_angstrom": [[8.814, 5.201, 12.971], [6.379, 2.38, 12.716], [8.973, 3.545, 10.885], [8.991, 2.382, 6.106], [5.299, 9.043, 7.005], [9.316, 6.219, 5.02], [6.51, 3.795, 11.827], [1.29, 2.365, 13.81], [4.609, 7.704, 7.588], [0.865, 5.436, 9.868], [8.332, 0.189, 11.302], [1.772, 10.36, 10.039], [9.418, 9.768, 7.367], [2.287, 1.67, 12.671], [7.338, 5.286, 9.748], [1.964, 6.668, 9.911], [4.124, 5.29, 9.423], [3.86, 3.095, 7.893], [1.38, 1.75, 6.464], [6.755, 5.609, 5.012], [3.445, 4.017, 11.993], [4.418, 7.784, 9.186], [10.026, 8.776, 5.018], [5.055, 3.831, 5.753], [7.555, 1.368, 12.169], [0.545, 1.131, 14.585], [8.08, 2.36, 7.459], [3.61, 6.699, 10.125], [9.782, 4.279, 12.123], [0.522, 5.109, 11.432], [10.437, 7.407, 7.217], [9.978, 0.074, 11.563], [5.292, 5.45, 5.686], [2.692, 6.386, 6.037], [2.654, 0.91, 9.183], [8.342, 5.941, 8.645], [4.036, 7.034, 11.622], [9.9, 5.712, 9.21], [0.071, 2.704, 6.378], [8.96, 0.892, 5.401], [1.724, 4.202, 9.242], [3.465, 2.477, 11.796], [10.535, 3.202, 13.105], [0.565, 9.569, 10.798], [9.948, 10.167, 5.869], [8.339, 5.241, 7.205], [8.464, 3.611, 5.186], [7.536, 1.512, 8.722], [8.474, 0.75, 9.769], [1.187, 8.721, 11.997], [6.766, 2.689, 9.53], [4.161, 2.634, 6.371], [5.199, 0.071, 7.52], [8.218, 5.172, 5.586], [0.951, 0.298, 5.866], [2.693, 2.35, 5.699], [10.4, 7.28, 5.586], [2.547, 5.174, 7.13], [3.906, 0.121, 8.498], [10.285, 8.72, 9.631], [8.208, 7.57, 8.486], [5.4, 6.366, 7.053], [3.919, 6.022, 5.002], [6.625, 0.3, 8.227], [1.715, 1.569, 8.028], [3.275, 1.922, 10.275], [4.995, 1.237, 6.394], [9.597, 8.398, 8.217], [3.162, 4.442, 8.457], [3.12, 7.67, 6.931], [1.366, 6.71, 5.185], [7.417, 3.802, 10.488], [0.414, 2.585, 17.386], [2.143, 9.199, 23.667], [2.144, 5.702, 23.671], [5.983, 2.292, 19.92], [0.641, 3.939, 18.831], [2.142, 2.199, 23.667], [5.211, 0.421, 19.332], [4.847, 4.23, 17.577], [1.851, 0.527, 19.361], [9.825, 7.67, 18.583], [0.718, 2.195, 19.975], [0.454, 5.763, 19.995], [4.878, 1.744, 12.365], [4.548, 3.952, 21.657], [0.853, 5.413, 17.29], [9.798, 3.957, 21.656], [3.294, 7.45, 23.242], [3.227, 6.668, 19.334], [5.868, 9.156, 20.087], [9.802, 7.449, 21.658], [1.975, 0.283, 17.327], [3.291, 0.45, 23.24], [7.069, 0.452, 21.854], [6.677, 7.223, 16.383], [0.708, 9.2, 22.138], [5.959, 5.701, 22.142], [1.373, 7.509, 19.379], [5.116, 7.426, 19.464], [9.795, 0.456, 21.655], [1.823, 3.952, 21.853], [9.834, 9.204, 23.606], [9.832, 2.204, 23.607], [5.877, 5.623, 19.987], [9.836, 5.701, 23.613], [2.171, 3.338, 14.724], [8.557, 6.374, 16.342], [8.463, 9.24, 17.956], [4.506, 3.66, 19.47], [7.073, 3.953, 21.851], [7.355, 9.016, 16.299], [8.966, 3.952, 18.837], [0.572, 7.05, 14.707], [4.544, 0.451, 21.657], [7.395, 5.701, 23.67], [4.585, 9.202, 23.615], [1.885, 7.839, 17.382], [3.485, 9.328, 16.988], [8.54, 0.452, 23.239], [1.007, 9.285, 20.078], [4.585, 5.699, 23.61], [8.544, 7.45, 23.241], [1.828, 7.451, 21.851], [3.291, 3.949, 23.241], [7.392, 2.203, 23.668], [7.075, 7.45, 21.853], [5.955, 2.202, 22.141], [7.394, 9.2, 23.668], [10.646, 0.773, 16.541], [7.43, 0.31, 18.807], [5.956, 9.2, 22.142], [3.541, 1.764, 19.363], [7.208, 7.513, 18.544], [0.706, 2.202, 22.138], [4.745, 7.524, 17.344], [8.542, 3.952, 23.241], [1.82, 0.451, 21.85], [8.76, 1.824, 18.665], [0.708, 5.702, 22.141], [2.622, 4.189, 18.924], [10.494, 7.111, 16.523], [4.55, 7.457, 21.66], [4.582, 2.201, 23.61], [8.674, 1.592, 16.73], [10.024, 0.26, 18.536], [9.967, 9.259, 16.386], [5.956, 6.687, 14.683], [6.665, 6.735, 12.317], [3.513, 9.716, 15.103], [4.41, 2.092, 15.717], [3.125, 5.665, 17.359], [7.723, 9.28, 11.74], [8.652, 3.9, 15.354], [9.72, 8.998, 13.751], [3.451, 9.591, 19.18], [4.942, 0.201, 17.375], [3.538, 9.611, 12.64], [8.588, 6.076, 19.671], [6.508, 2.706, 14.26], [2.345, 5.784, 13.32]]}, "notes_on_the_results": {"known_limit": "Where our DFT code holds a lanthanide's 4f shell in the core, it uses pslibrary's PAW files with an added f projector. That projector was set by agreement with VASP, so a repeat in VASP isn't wholly independent. "}, "run_times": ["melt and quench of 2 cells with the learned potential PET-MAD, 64 runs (161 atoms): 2,252 to 5,806 s each on 4 vCPUs (AMD EPYC, Intel Xeon).", "r²SCAN relaxation in our DFT code, 127 runs (161 atoms): 147 to 1,047 s each on 16 vCPUs (AMD EPYC, Intel Xeon).", "HSE06 single point in our DFT code, 4 runs (161 atoms): 501 to 868 s each on 16 vCPUs (AMD EPYC, Intel Xeon)."]}